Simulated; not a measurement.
{"formula": "Ba3SrCa2Te6", "space_group": "C2/m", "property": "surface energy and band edges", "of": {"face": "(5 1 2)", "terminations": ["Ba2SrCaTe4 (out of Ba3SrCa2Te6), with Ba3SrCa2Te6 at 2.37 Å beneath it as cut", "BaCaTe2 (out of Ba3SrCa2Te6), with Ba3SrCa2Te6 at 2.37 Å beneath it as cut"]}, "method": {"name": "r²SCAN+rVV10 on a slab, with HSE06 for the band edges that are marked so", "program": "dft", "known_error": "In our tests on ten faces, ionisation energies were on average 0.4 eV off in HSE06 and 0.8 in r²SCAN, and up to 1.1 and 1.7 too low (MgO), and seven faces' affinities 0.3 and 0.4 eV off on average, and up to 0.9 and 1.2; the surface energy is untested."}, "notes": ["The cut shares one plane's atoms unevenly between the two sides, and a face that ends in a whole plane can have very different values.", "The slab's two sides differ, so its energy and stress are their means, and any pair of numbers is in the order of the terminations.", "The slab is bare and stoichiometric. A learned potential (PET-OMat) chose its cut and starting positions, from which r²SCAN+rVV10 relaxed it, with its middle held. A reconstruction may have been missed.", "The remaining notes are on the crystal's structure and ground state.", "The gap in r²SCAN+rVV10 is typically 20 to 30% too narrow, by our tests.", "With spin–orbit coupling a gap in r²SCAN+rVV10 is usually too narrow, so it needn't be nearer the real one than the gap without."], "structure": {"cell": {"a": 20.774, "b": 4.76, "c": 9.539, "beta": 103.43}, "sites": [["Ba", "2a", 0, 0, 0], ["Ba", "4i", 0.3341, 0, 0.6678], ["Sr", "2c", 0, 0, 0.5], ["Ca", "4i", 0.3321, 0, 0.165], ["Te", "4i", 0.1645, 0, 0.5994], ["Te", "4i", 0.1722, 0, 0.0693], ["Te", "4i", 0.4934, 0, 0.2552]], "relaxed_in": "r²SCAN+rVV10", "starting_structure": "a calculated one from the Alexandria database", "slab": {"atoms": 96, "thickness_A": 19.0, "surface_cell": {"a": 13.48, "b": 15.8, "gamma": 64.9}}}, "values": {"mean_surface_energy_J_per_m2": 0.62, "ionisation_energy_eV": [4.54, 4.55], "electron_affinity_eV": [2.71, 2.72], "ionisation_energy_hse06_eV": [4.74, 4.75], "electron_affinity_hse06_eV": [2.53, 2.54], "mean_tensile_surface_stress_averaged_over_directions_N_per_m": 0.4, "outer_atoms_move_out_from_slab_middle_A": [{"Te": {"least": -0.05, "greatest": 0.11}, "Ba": -0.02, "Sr": -0.21, "Ca": -0.44}, {"Te": -0.04, "Ca": -0.48, "Ba": -0.11}]}, "ground_state": {"method": "r²SCAN+rVV10", "program": "dft", "energy_above_hull_meV_per_atom": 23, "magnetic_order": "none"}, "notes_on_the_results": {"notes": ["The cut breaks 6.2 Ba–Te (3.43 to 3.49 Å), 3.6 Ca–Te (3.25 to 3.26 Å) and 2.6 Sr–Te (3.31 to 3.33 Å) bonds per nm², for the two new faces together.", "The values leave out spin–orbit coupling, which takes the crystal's gap from 1.83 to 1.58 eV, and can move both band edges.", "Another cut of this face gives 0.58 J/m², as the mean of its two sides."]}, "run_times": {"this_property": ["The learned potential PET-OMat, first guess at the structure, which DFT may not use (12 atoms): 7 s on 4 vCPUs (Intel Xeon).", "The learned potential PET-OMat, screening and relaxations of candidate slabs, 3 runs (at most 128 atoms): from 45 s (1 face) to 5.7 min (16 faces) on 16 vCPUs, summing to 7.3 min.", "r²SCAN+rVV10 relaxation in a fixed cell, 8 runs (cell with vacuum): from 19 s (24 atoms, 8 k-points, 4 steps) to 6.4 min (96 atoms, 4 k-points, 5 steps) on 16 vCPUs, summing to 15 min.", "r²SCAN+rVV10 single point, 13 runs (cell with vacuum): from 13 s (24 atoms, 15 k-points) to 4.5 min (96 atoms, 4 k-points) on 16 vCPUs, summing to 16 min.", "r²SCAN+rVV10 single point, 4 runs: from 18 s (12 atoms, 44 k-points) to 44 s (24 atoms, 6 k-points, cell with vacuum) on 4 vCPUs, summing to 1.8 min.", "r²SCAN+rVV10 single point with band energies, 4 runs (cell with vacuum): from 37 s (36 atoms, 15 k-points, bands at 18 k-points) to 8.2 min (96 atoms, 4 k-points, bands at 14 k-points) on 16 vCPUs (AMD EPYC), summing to 19 min.", "r²SCAN+rVV10 single point with band energies, 2 runs (12 atoms, bands at 1 k-point): 15 s (25 k-points) and 17 s (30 k-points) on 4 vCPUs (Intel Xeon).", "HSE06 single point with band energies (12 atoms, 30 k-points, bands at 3 k-points): 18 s on 32 vCPUs (AMD EPYC).", "HSE06 single point, 4 runs (cell with vacuum): from 61 s (24 atoms, 6 k-points) to 2.2 min (60 atoms, 1 k-point) on 16 vCPUs, summing to 6.7 min.", "Together these used 17 vCPU-hours.", "These runs were for 4 cuts of its faces together."]}}